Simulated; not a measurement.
{"material": "amorphous Zn₇₁Ge₁₅W₁₄ oxide", "nominal_atomic_percent": {"Ge": 6.17, "O": 58.85, "W": 5.76, "Zn": 29.22}, "how_its_cells_were_made": "The learned potential PET-MAD-S 1.6 cooled 6 melts of about 100 atoms (starting temperature 2200 to 2800 K) at 51 to 150 K/ps, with its pressure corrected to DFT's, to 45% of their starting temperature, and then to 300 K in a few ps. VASP, in r²SCAN+rVV10 without spin, then relaxed each glass's atoms and volume at 0 K. Springs kept the hot anions from pairing. So fast a quench leaves more disorder than a real glass has, and the composition may really crystallise or unmix.", "cell": "Number 5 of 6. One cell's values scatter about the glass's.", "atoms_in_the_cell": {"Ge": 6, "O": 60, "W": 6, "Zn": 30}, "structure": {"method": "A learned potential's quench, last relaxed in r²SCAN+rVV10 by our DFT code.", "cubic_cell_side_angstrom": 10.772, "positions_angstrom": {"Ge": [[1.03, 6.95, 8.19], [0.04, 5.49, 1.65], [8.73, 1.24, 3.02], [4.75, 1.48, 6.58], [3.74, 6.67, 2.56], [1.03, 0.93, 10.55]], "O": [[10.65, 5.58, 8.44], [1.12, 7.54, 6.59], [5.32, 0.57, 2.3], [1.12, 4.18, 2.16], [7.82, 6.91, 9.25], [7.5, 1.46, 4.25], [3.94, 2.89, 0.41], [5.47, 6.39, 7.02], [4.5, 4.34, 8.87], [1.47, 1.24, 1.46], [0.38, 2.9, 7.68], [9.21, 8.83, 6.79], [7.64, 4.5, 6.9], [2.96, 10.28, 7.4], [0.7, 8.95, 4.7], [10.71, 10.41, 10.25], [8.84, 3.52, 9.15], [9.54, 3.29, 5.24], [5.27, 0.74, 8.07], [2.51, 9.24, 10.03], [7.09, 6.54, 1.86], [8.04, 1.7, 6.79], [6.4, 3.88, 1.2], [6.29, 8.95, 6.44], [5.7, 2.91, 6.12], [2.2, 6.71, 3.42], [6.49, 9.05, 0.47], [9.06, 2.65, 2.07], [3.15, 2.25, 6.73], [4.99, 6.18, 3.7], [3.56, 2.95, 3.59], [3.69, 8.29, 1.89], [5.53, 6.57, 10.38], [4.57, 0.14, 10.53], [4.92, 8.82, 8.77], [7.17, 6.69, 5.2], [5.97, 8.85, 3.83], [2.33, 1.17, 9.35], [7.2, 4.18, 4.19], [0.51, 9.29, 1.96], [8.99, 8.3, 3.97], [9.8, 6.31, 5.69], [10.66, 2.29, 10.4], [1.58, 4.13, 9.88], [9.73, 4.91, 0.34], [1.67, 4.84, 5.64], [9.93, 5.72, 3.13], [4.74, 0.37, 5.23], [0.91, 6.72, 0.74], [7.24, 1.73, 10.54], [8.13, 10.42, 8.99], [0.08, 0.22, 7.13], [2.6, 6.64, 8.9], [3.82, 7.92, 5.48], [10.15, 0.86, 4.0], [2.59, 10.43, 3.78], [3.66, 5.45, 1.29], [8.9, 7.91, 0.59], [8.37, 10.62, 2.01], [0.04, 8.06, 9.13]], "W": [[3.73, 10.13, 9.13], [5.7, 7.78, 5.25], [10.65, 3.76, 9.09], [7.07, 7.38, 0.25], [10.09, 8.08, 5.45], [7.77, 3.24, 5.63]], "Zn": [[3.79, 1.1, 3.4], [2.38, 5.77, 10.62], [8.2, 6.45, 3.57], [6.24, 0.02, 3.95], [7.84, 1.71, 8.71], [6.04, 4.78, 2.8], [8.14, 3.43, 0.45], [7.9, 10.69, 0.13], [10.73, 4.83, 4.79], [1.94, 8.61, 3.05], [0.12, 2.67, 1.64], [2.39, 6.58, 5.38], [6.58, 9.91, 8.05], [7.48, 6.41, 7.36], [4.82, 9.72, 1.41], [3.19, 3.0, 9.39], [9.97, 9.86, 8.43], [9.76, 1.11, 5.93], [2.97, 3.56, 1.88], [9.42, 8.94, 2.19], [5.13, 4.55, 10.7], [9.65, 6.64, 9.97], [5.52, 1.82, 0.74], [3.07, 9.77, 5.53], [0.87, 0.14, 3.06], [2.78, 3.46, 5.19], [1.66, 1.13, 7.38], [0.79, 8.7, 0.14], [5.36, 4.46, 7.21], [4.53, 6.83, 8.64]]}}, "density": {"method": "The volume that VASP's r²SCAN+rVV10 gave after the learned potential's quench.", "known_error": "It was 4% from the measured density (root mean square) in 45 oxide glasses and dense films.", "g_per_cm3": 5.93}, "thermal_conductivity": {"method": "Calculated by the harmonic theory of Allen and Feldman, in r²SCAN+rVV10 without spin, by our plane-wave PAW DFT code. That relaxed the cell's atoms again at its volume, to 0.003 eV/Å, and found its force constants by perturbation theory, at 500 eV and Γ. They were interpolated to 4×4×4 wavevectors, with the long-ranged forces of the Born charges. A mode's diffusivity sums its couplings to the others by the heat flux, and we gave that sum's delta function a Gaussian's standard deviation of 0.95 meV, which is four spacings of the lower half of the modes. The modes have Bose–Einstein statistics, and the structure is frozen at every temperature. Anharmonicity, the long free paths of sound waves, any electrons' heat and a film's interfaces are left out.", "known_error": "It usually reads low, and it failed its check on films. For about 55 bulk oxide glasses at room temperature, it gave a median 0.8 of the measured value, and 0.65 to 1.1 for eight in ten. About a quarter of those were measured as diffusivities, which we multiplied by our own heat capacities. For 19 oxide and nitride films the median was 0.8 too, but that range was 0.5 to 1.6, and it predicted the changes between one laboratory's films no better than assuming none. In–Zn and In–Ga–Zn oxides read 0.45 to 0.75, and no oxide of Hf or Zr could be checked. Other temperatures are nearly unchecked, and the cold values can be much lower still, as Si₃N₄'s was at 100 K.", "at_300_k_w_per_m_k": 0.69, "along_x_y_and_z_at_300_k_w_per_m_k": [0.658, 0.712, 0.699], "by_temperature_w_per_m_k": {"100 K": 0.425, "150 K": 0.538, "200 K": 0.609, "250 K": 0.656, "300 K": 0.69, "400 K": 0.731, "500 K": 0.754, "600 K": 0.768}}, "dielectric_response": {"method": "Perturbation theory in r²SCAN+rVV10 by our DFT code, on a shifted 2×2×2 mesh, with the ions' part from the harmonic modes at Γ. One soft mode can dominate that part in a cell.", "known_error": "These weren't themselves checked against measurements. In 356 oxide cells both constants were a median 2% above those of a method in VASP, whose static constant erred by about 25% against measured oxides. That one was 1.6 to 1.8 times too high for five of nine films with much La or Zr, and only 0.4 to 0.6 of the four highest measured constants, those of Nb₂O₅, SrTa₂O₆, LaLuO₃ and a bismuth borate.", "electronic_dielectric_constant": 3.99, "static_dielectric_constant": 13.7, "mean_born_charges_e": {"Ge": 3.27, "O": -2.0, "W": 5.56, "Zn": 2.23}}, "notes_on_the_results": {"remarks": ["1 of the 6 melts showed Bragg peaks at first, and ended amorphous only when cooled again, faster."]}, "run_times": ["r²SCAN+rVV10 relaxation, perturbation theory with a field and Allen–Feldman sums in our DFT code (102 atoms): 508 s on 16 vCPUs (AMD EPYC)."]}